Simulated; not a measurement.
{"formula": "Sr2Au4ZnGe3", "space_group": "P-4m2", "property": "Bader charges", "method": {"name": "r²SCAN, with Bader's analysis of the density", "program": "our DFT code", "known_error": "In our tests on over 100 crystals, our DFT code's and VASP's mean charges of an element differed by 0.01 e in the median, and by about 0.3 e at most, in perchlorates, where our DFT code's match a calculation with all the electrons."}, "notes": ["Sites are numbered by element in the order of the structure's list, and are given only where an element's atoms differ by 0.05 e or more.", "A Bader charge is not an oxidation state: in a salt it's usually smaller, and in an alloy it also counts how the atoms share the space.", "Our own script averages the atoms' charges, and gives any maximum of the density on a bond between two like atoms of a non-metal or metalloid to those atoms.", "Electrons between the atoms, as in an electride, count as an atom's unless the density has a maximum there.", "The values leave out spin–orbit coupling."], "values": {"mean_charges_e": {"Sr": 1.44, "Au": -0.88, "Zn": 0.36, "Ge": 0.09}, "charges_of_unlike_sites_e": {"Au1": -0.69, "Au2": -0.69, "Au3": -1.06}, "mean_basin_volumes_Å3": {"Sr": 18.8, "Au": 25.6, "Zn": 15.4, "Ge": 19.1}}, "structure": {"cell": {"a": 4.497, "c": 10.518}, "sites": [["Sr", "2g", 0, 0.5, 0.2471], ["Au", "1a", 0, 0, 0], ["Au", "1b", 0.5, 0.5, 0], ["Au", "2g", 0, 0.5, 0.6256], ["Zn", "1c", 0.5, 0.5, 0.5], ["Ge", "1d", 0, 0, 0.5], ["Ge", "2g", 0, 0.5, 0.8683]], "relaxed_in": "r²SCAN", "starting_structure": "a calculated one from the Alexandria database"}, "ground_state": {"method": "r²SCAN", "program": "our DFT code", "energy_above_hull_meV_per_atom": 2, "magnetic_order": "none"}, "run_times": {"this_property": ["Our DFT code, r²SCAN single point with Bader charges (10 atoms, 432 k-points): 42 s on 4 vCPUs (AMD EPYC)."]}}